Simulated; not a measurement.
{"formula": "Ba(ClO3)2·H2O", "space_group": "C2/c", "property": "orbital make-up of the electronic states", "method": {"name": "r²SCAN, with Löwdin's projections of the states", "program": "our DFT code", "known_error": "In our tests on 61 crystals, our DFT code and VASP agreed within 0.05 eV on a centre and 1 point on a share nine times in ten, but another choice of orbitals often changes a share by 10 to 60% of itself, and typically moves a centre by 0.1 eV, or by 0.3 for an early metal's d and 0.7 for a metal's p."}, "notes": ["Our DFT code projects the states on free atoms' orbitals, made orthogonal by Löwdin's method, and our own script averages over energy, so counts and shares are approximate.", "A shell's centre is the mean energy of the middle 80% of its filled states, over all its element's atoms, and its marks are the means around their 10% and 90% points. Its count includes its share of the bonds, so a formally empty shell has one too.", "What a shell has below the lowest energy that is counted, as in the 2s bands of N, O and F, is left out, so its count can be short.", "Energies are from the valence-band top, and states are counted down to −12 eV, or −17 for Ba 5p. A shell may have gaps between its marks, so its centre is a mean and needn't be a level. Weight in a distant band can pull a mark far out, and the centre too.", "The shares of the highest filled and the lowest empty state are means over any states that are degenerate with them. Those within 0.3 eV can differ, since a flatter band nearby can outweigh that state.", "The rest of the states lies in shells that aren't named, such as most elements' outer s, or in no orbital, as between the atoms. Most metals' empty p shells aren't projected on, so their neighbours' counts and shares take in part of that weight.", "The empty d shell of Ba is projected on for the shares, and not for the counts.", "The d shell of Ba is wide enough to take in part of the neighbours' states, so its weight in the filled states can be too high.", "These states are calculated without spin–orbit coupling, which would split Ba 5p.", "The remaining notes are on the crystal's structure and ground state.", "The gap in r²SCAN is typically 20 to 30% too narrow, by our tests."], "structure": {"cell": {"a": 12.572, "b": 7.858, "c": 8.922, "beta": 131.6}, "sites": [["Ba", "4e", 0, 0.1441, 0.25], ["H", "8f", 0.0419, 0.2715, 0.8651], ["Cl", "8f", 0.1953, 0.4755, 0.6928], ["O", "4e", 0, 0.8008, 0.25], ["O", "8f", 0.1153, 0.3605, 0.1191], ["O", "8f", 0.1523, 0.0174, 0.6364], ["O", "8f", 0.191, 0.4106, 0.5306]], "relaxed_in": "r²SCAN", "starting_structure": "a measured one from the Crystallography Open Database"}, "values": {"filled_shells": {"Ba 5p": {"electrons_per_atom": 6.0, "centre_eV": -10.1, "lower_mark_eV": -10.6, "upper_mark_eV": -8.8}, "H 1s": {"electrons_per_atom": 0.4, "centre_eV": -6.39, "lower_mark_eV": -7.6, "upper_mark_eV": -3.2}, "Cl 3p": {"electrons_per_atom": 2.4, "centre_eV": -6.69, "lower_mark_eV": -9.0, "upper_mark_eV": -2.1}, "O 2p": {"electrons_per_atom": 4.8, "centre_eV": -2.77, "lower_mark_eV": -7.2, "upper_mark_eV": -0.4}}, "shares_within_0.3_eV_of_the_valence_band_top_percent": {"O 2p": 78, "Cl 3p": 10, "Ba 5d": 1, "the rest": 11}, "shares_within_0.3_eV_of_the_conduction_band_bottom_percent": {"Cl 3p": 39, "O 2p": 27, "Ba 5d": 12, "H 1s": 1, "the rest": 21}, "shares_of_the_highest_filled_state_percent": {"O 2p": 82, "Cl 3p": 8, "the rest": 9}, "shares_of_the_lowest_empty_state_percent": {"Cl 3p": 38, "O 2p": 27, "Ba 5d": 11, "H 1s": 1, "the rest": 23}}, "ground_state": {"method": "r²SCAN", "program": "our DFT code", "energy_above_hull_meV_per_atom": 97, "magnetic_order": "none"}, "notes_on_the_results": {"notes": ["The highest energy at which Ba 5p holds most of the states is −9.72 eV, and the next band begins 2.20 eV above that."]}, "run_times": {"this_property": ["Our DFT code, r²SCAN single point with density of states, 2 runs (24 atoms, 5×5×5 k-mesh, 10×10×10 k-mesh for the density of states): 48 to 49 s each on 16 vCPUs (AMD EPYC).", "Of these, the runs added for the analysis of the shells (methods run: r²SCAN) used 13 vCPU-minutes.", "Of these, the runs added for the analysis of the band edges (methods run: r²SCAN) used 13 vCPU-minutes.", "A calculation may also rest on runs that weren't added for it."]}}